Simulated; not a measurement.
{"material": "amorphous Si₂Y₂O₇ on InP", "family": "amorphous oxides melted in DFT on cubic channels", "design": {"channel": "InP", "host": "Y", "guest": "Si", "share": 0.5, "nitrogen": 0}, "what": "one periodic stack of amorphous Si₂Y₂O₇ and InP(001), with two interfaces", "formula": "In48Y26O103P40Si26", "method": "A stack is periodic, with two abrupt interfaces on InP(001), and has no native oxide, interlayer, hydrogen or fixed charge. Both of the channel's faces end in In. The insulator has just enough extra anions to take the electrons of the faces' cut bonds. The insulator was first melted and quenched between the faces by the learned potential PET-MAD. It was melted again by Langevin dynamics in r²SCAN (420 eV, Γ point, steps of 3 fs, every mass set to 25 u), for 3.6 ps at 4500 K, and cooled over 8.1 ps. The channel was held as the potential had left it, and its outer three planes were freed below 1100 K. Then r²SCAN relaxed it for up to about eight steps at one k-point, with the channel's inner planes held, and lined up the two sides by the potentials at their atoms. The insulator's edges are medians over 6 cells of the glass alone, which PET-MAD quenched and r²SCAN relaxed. They are from PBE0 with 1/ε∞ of exact exchange, in one snapshot of PET-MAD's zero-point and 300 K vibrations. The channel's edges are HSE06's at r²SCAN's lattice, with the valence edge raised as spin–orbit coupling raises r²SCAN's. The code is our DFT code, but for the channel's lattice and spin–orbit shift and the glass's ε∞, which are VASP's.", "check_against_measurements": {"summary": "This method failed its check, on eight pairs whose measured values were already known, all by internal photoemission in one group. The insulator's conduction edge over the channel's valence edge was 0.46 eV off about its mean miss (root mean square), where 0.35 was asked. The same stacks gave about 0.6 without the DFT melt, and one value for every pair would give 0.22. The edge lay 0.4 eV too low on silicon, on average, with ZrO₂'s 0.9 eV too low, and 0.4 eV too high on Ge and GaAs. Barriers for holes weren't scored. The channel's gap, which the barrier for electrons subtracts, is unchecked, as are the density, the permittivity and the bonds.", "properties": {}}, "caveats": ["The channel's faces keep much of the shape that the potential gave them. In trials, about three quarters of silicon's bonds to the insulator outlasted the DFT melt, and a third of Ge's and GaAs's. A silica-rich glass may melt only in part, as half or more of a silica layer's bonds outlasted it too.", "A stack has a gap if r²SCAN gives it over 0.3 eV at its one k-point. The others are averaged in, and the mean is unsound if they are the majority.", "By our own rule, a cell is partly crystallised if its cations' strongest Bragg peak is over half a perfect crystal's. Glassy ones have 0.15 to 0.4 of it, and some lie between.", "The hybrid's gaps of these glasses can miss those of real films by about 2 eV either way. Silica's is 9.9 eV against a measured 8.9 (Afanas'ev and Stesmans, 2000)."], "this_stack": {"electron_barrier_ev": 2.938, "hole_barrier_ev": 3.026, "r2scan_gap_at_one_k_point_ev": 1.792}, "mean_of_all_stacks": {"electron_barrier_ev": 2.939, "hole_barrier_ev": 3.028, "percent_with_a_gap": 100.0}, "partly_crystallised": false, "strongest_bragg_peak_of_the_cations": 0.269, "mean_atom_of_the_channel_faces": {"bonds_to_insulator_anions": 2.375, "bonds_to_insulator_cations": 0.0, "bonds_along_the_face": 0.0, "share_with_under_four_bonds": 0.0}, "largest_force_left_ev_angstrom": 0.099, "without_the_dft_melt": {"electron_barrier_ev": 2.769, "hole_barrier_ev": 3.196}, "share_of_face_bonds_that_outlasted_the_dft_melt": 0.27, "share_of_insulator_bonds_that_outlasted_it": 0.21, "oxygen_oxygen_bonds": 0, "structure_from_learned_potential": {"lattice_angstrom": [[11.81, 0.0, 0.0], [0.0, 11.81, 0.0], [0.0, 0.0, 32.81]], "sites_fractional": [["In", 0.0162, 0.0123, 0.444], ["In", 0.2716, 0.2879, 0.4414], ["In", 0.0186, 0.5321, 0.4525], ["In", 0.2589, 0.7547, 0.4376], ["In", 0.4854, 0.0024, 0.4576], ["In", 0.6866, 0.2384, 0.4594], ["In", 0.5321, 0.4869, 0.4594], ["In", 0.7215, 0.7339, 0.4513], ["P", 0.1218, 0.3953, 0.4039], ["P", 0.3944, 0.1409, 0.4043], ["P", 0.1313, 0.8826, 0.3976], ["P", 0.3943, 0.6161, 0.4062], ["P", 0.6326, 0.3792, 0.4026], ["P", 0.8645, 0.1373, 0.4131], ["P", 0.6158, 0.8809, 0.4089], ["P", 0.8735, 0.6343, 0.4083], ["In", 0.9977, 0.2525, 0.363], ["In", 0.2641, 0.015, 0.3599], ["In", 0.9989, 0.752, 0.3595], ["In", 0.2579, 0.5085, 0.3595], ["In", 0.5097, 0.2592, 0.3573], ["In", 0.7514, 0.0031, 0.3635], ["In", 0.5026, 0.7527, 0.3602], ["In", 0.759, 0.5057, 0.3601], ["P", 0.125, 0.125, 0.3149], ["P", 0.375, 0.375, 0.3149], ["P", 0.125, 0.625, 0.3149], ["P", 0.375, 0.875, 0.3149], ["P", 0.625, 0.125, 0.3149], ["P", 0.875, 0.375, 0.3149], ["P", 0.625, 0.625, 0.3149], ["P", 0.875, 0.875, 0.3149], ["In", 0.0, 0.0, 0.27], ["In", 0.25, 0.25, 0.27], ["In", 0.0, 0.5, 0.27], ["In", 0.25, 0.75, 0.27], ["In", 0.5, 0.0, 0.27], ["In", 0.75, 0.25, 0.27], ["In", 0.5, 0.5, 0.27], ["In", 0.75, 0.75, 0.27], ["P", 0.125, 0.375, 0.225], ["P", 0.375, 0.125, 0.225], ["P", 0.125, 0.875, 0.225], ["P", 0.375, 0.625, 0.225], ["P", 0.625, 0.375, 0.225], ["P", 0.875, 0.125, 0.225], ["P", 0.625, 0.875, 0.225], ["P", 0.875, 0.625, 0.225], ["In", 0.0, 0.25, 0.18], ["In", 0.25, 0.0, 0.18], ["In", 0.0, 0.75, 0.18], ["In", 0.25, 0.5, 0.18], ["In", 0.5, 0.25, 0.18], ["In", 0.75, 0.0, 0.18], ["In", 0.5, 0.75, 0.18], ["In", 0.75, 0.5, 0.18], ["P", 0.125, 0.125, 0.135], ["P", 0.375, 0.375, 0.135], ["P", 0.125, 0.625, 0.135], ["P", 0.375, 0.875, 0.135], ["P", 0.625, 0.125, 0.135], ["P", 0.875, 0.375, 0.135], ["P", 0.625, 0.625, 0.135], ["P", 0.875, 0.875, 0.135], ["In", 0.0066, 0.9963, 0.0877], ["In", 0.2593, 0.2421, 0.0895], ["In", 0.0056, 0.4969, 0.0898], ["In", 0.2548, 0.7474, 0.0886], ["In", 0.5079, 0.9926, 0.0911], ["In", 0.7571, 0.2437, 0.0916], ["In", 0.5029, 0.4945, 0.0896], ["In", 0.7564, 0.7451, 0.0903], ["P", 0.1444, 0.382, 0.0456], ["P", 0.3812, 0.1066, 0.0443], ["P", 0.1505, 0.8851, 0.0422], ["P", 0.3822, 0.6184, 0.0429], ["P", 0.6463, 0.3813, 0.0465], ["P", 0.865, 0.1127, 0.044], ["P", 0.6503, 0.8855, 0.0451], ["P", 0.8818, 0.6227, 0.0449], ["In", 0.0045, 0.2491, 0.0142], ["In", 0.3239, 0.9501, 0.9866], ["In", 0.0038, 0.7678, 0.0057], ["In", 0.2246, 0.5336, 0.9929], ["In", 0.5405, 0.2221, 0.0153], ["In", 0.7698, 0.9748, 0.9836], ["In", 0.5401, 0.7387, 0.0089], ["In", 0.7775, 0.497, 0.9928], ["O", 0.7942, 0.6904, 0.6462], ["O", 0.9953, 0.489, 0.5767], ["Si", 0.0229, 0.4, 0.536], ["O", 0.424, 0.8118, 0.9685], ["O", 0.5739, 0.3881, 0.886], ["Si", 0.0173, 0.3704, 0.9367], ["Y", 0.7553, 0.8887, 0.6403], ["Si", 0.7111, 0.738, 0.9283], ["O", 0.0165, 0.478, 0.9085], ["O", 0.8049, 0.9083, 0.8476], ["O", 0.237, 0.9979, 0.8608], ["Y", 0.5608, 0.2462, 0.834], ["Si", 0.6806, 0.2639, 0.673], ["Si", 0.5216, 0.0515, 0.6414], ["Si", 0.479, 0.4883, 0.599], ["O", 0.3965, 0.481, 0.6395], ["O", 0.7675, 0.6655, 0.8303], ["Y", 0.0758, 0.5325, 0.7997], ["O", 0.2155, 0.9522, 0.9363], ["O", 0.1613, 0.0509, 0.597], ["Si", 0.2629, 0.039, 0.8139], ["O", 0.5768, 0.1712, 0.6623], ["Y", 0.3966, 0.7466, 0.825], ["O", 0.5419, 0.8854, 0.8354], ["O", 0.1818, 0.9989, 0.7082], ["O", 0.3853, 0.0763, 0.6473], ["Y", 0.0024, 0.0758, 0.5635], ["Si", 0.9369, 0.4856, 0.7124], ["O", 0.1489, 0.5143, 0.6277], ["O", 0.3129, 0.7939, 0.8842], ["Si", 0.434, 0.3532, 0.7571], ["O", 0.9405, 0.2663, 0.9122], ["O", 0.2969, 0.8867, 0.5509], ["O", 0.0037, 0.2765, 0.5587], ["Y", 0.4175, 0.2888, 0.6435], ["O", 0.3604, 0.348, 0.7161], ["Y", 0.4458, 0.3112, 0.5349], ["Y", 0.6951, 0.3874, 0.7521], ["Y", 0.425, 0.6606, 0.9216], ["O", 0.4387, 0.6069, 0.8578], ["O", 0.7044, 0.8769, 0.9308], ["Y", 0.1322, 0.8125, 0.5243], ["O", 0.1541, 0.4175, 0.5247], ["Y", 0.7246, 0.8127, 0.7959], ["O", 0.3841, 0.6754, 0.7508], ["O", 0.2697, 0.5678, 0.9333], ["Y", 0.3361, 0.059, 0.5749], ["Y", 0.6809, 0.0176, 0.876], ["Si", 0.2156, 0.8885, 0.8927], ["O", 0.8415, 0.713, 0.9064], ["Y", 0.6681, 0.0489, 0.7268], ["O", 0.1251, 0.0098, 0.5111], ["Si", 0.5223, 0.9806, 0.8001], ["O", 0.6966, 0.3919, 0.9494], ["Y", 0.1805, 0.1056, 0.6582], ["O", 0.5385, 0.0504, 0.5923], ["O", 0.8498, 0.0158, 0.5169], ["O", 0.8647, 0.7379, 0.7582], ["O", 0.4124, 0.497, 0.5555], ["O", 0.331, 0.7363, 0.4977], ["O", 0.8244, 0.0551, 0.5973], ["O", 0.9714, 0.8681, 0.5544], ["Si", 0.235, 0.0587, 0.4851], ["O", 0.6139, 0.6882, 0.8992], ["O", 0.9208, 0.8266, 0.6825], ["O", 0.6176, 0.6273, 0.4864], ["O", 0.219, 0.677, 0.8028], ["O", 0.804, 0.469, 0.7001], ["O", 0.2085, 0.2889, 0.653], ["O", 0.8304, 0.0664, 0.9281], ["Y", 0.0441, 0.3431, 0.6255], ["Si", 0.9257, 0.6985, 0.6613], ["O", 0.495, 0.2847, 0.9511], ["Y", 0.6317, 0.6973, 0.5518], ["O", 0.5994, 0.352, 0.4975], ["O", 0.14, 0.6504, 0.4745], ["O", 0.5921, 0.0997, 0.9687], ["Si", 0.1533, 0.909, 0.7421], ["O", 0.5426, 0.2704, 0.7607], ["Si", 0.4946, 0.1461, 0.9366], ["O", 0.7727, 0.8055, 0.5091], ["O", 0.6075, 0.1044, 0.4898], ["O", 0.0928, 0.647, 0.9738], ["O", 0.7813, 0.2521, 0.6389], ["O", 0.5002, 0.4802, 0.7595], ["O", 0.1585, 0.3835, 0.8182], ["Y", 0.2036, 0.1516, 0.9179], ["O", 0.944, 0.4362, 0.4983], ["O", 0.6185, 0.0777, 0.8054], ["O", 0.7213, 0.1911, 0.8621], ["O", 0.5921, 0.9569, 0.6663], ["O", 0.0185, 0.9044, 0.7496], ["O", 0.5694, 0.6733, 0.7911], ["O", 0.9139, 0.8738, 0.968], ["Si", 0.9028, 0.847, 0.7339], ["O", 0.9864, 0.1594, 0.6371], ["O", 0.0289, 0.0646, 0.8935], ["O", 0.0055, 0.6876, 0.6211], ["O", 0.5515, 0.9238, 0.7569], ["Si", 0.2446, 0.6738, 0.7544], ["O", 0.1651, 0.1381, 0.4526], ["O", 0.6115, 0.3799, 0.6776], ["O", 0.328, 0.1342, 0.5102], ["O", 0.9346, 0.3878, 0.9775], ["Y", 0.2711, 0.5525, 0.5165], ["O", 0.0246, 0.4029, 0.6881], ["Y", 0.6163, 0.5552, 0.8477], ["O", 0.696, 0.6765, 0.9733], ["O", 0.1384, 0.3163, 0.9467], ["O", 0.3685, 0.1046, 0.9489], ["Si", 0.8508, 0.1296, 0.6385], ["O", 0.5867, 0.5761, 0.6032], ["O", 0.304, 0.9518, 0.4648], ["Si", 0.2505, 0.2863, 0.8247], ["Si", 0.953, 0.1307, 0.9265], ["Si", 0.079, 0.5917, 0.5964], ["Si", 0.4013, 0.8179, 0.5301], ["O", 0.9739, 0.858, 0.4766], ["Si", 0.855, 0.627, 0.8652], ["Y", 0.231, 0.4578, 0.6836], ["O", 0.2144, 0.9379, 0.7856], ["O", 0.3992, 0.0411, 0.8059], ["Y", 0.6704, 0.5559, 0.6633], ["O", 0.9711, 0.6119, 0.6948], ["O", 0.5034, 0.9032, 0.5132], ["Y", 0.7765, 0.3394, 0.8882], ["O", 0.7948, 0.9309, 0.7421], ["O", 0.4626, 0.7345, 0.5611], ["O", 0.0298, 0.1313, 0.9672], ["O", 0.3546, 0.2359, 0.5851], ["O", 0.943, 0.4715, 0.7609], ["O", 0.7313, 0.2299, 0.7175], ["Y", 0.6686, 1.0, 0.5443], ["O", 0.5208, 0.1245, 0.8896], ["O", 0.1899, 0.5575, 0.7382], ["O", 0.3707, 0.329, 0.801], ["O", 0.1991, 0.7826, 0.7295], ["O", 0.7921, 0.5145, 0.8801], ["O", 0.583, 0.6351, 0.7108], ["O", 0.6796, 0.3918, 0.8161], ["O", 0.5333, 0.3608, 0.5956], ["O", 0.1517, 0.6529, 0.5613], ["O", 0.3657, 0.4061, 0.4792], ["Y", 0.1131, 0.6316, 0.9082], ["Si", 0.8882, 0.883, 0.5145], ["Y", 0.9259, 0.8963, 0.8989], ["O", 0.8039, 0.0493, 0.674], ["Si", 0.5112, 0.6187, 0.751], ["O", 0.0956, 0.8206, 0.8889], ["O", 0.2827, 0.2501, 0.8703], ["O", 0.9854, 0.6252, 0.8506], ["Si", 0.5615, 0.4025, 0.9354], ["O", 0.2147, 0.1631, 0.8028], ["O", 0.6875, 0.8505, 0.5831], ["O", 0.5027, 0.5126, 0.9523]]}, "structure_after_r2scan_melt": {"lattice_angstrom": [[11.81, 0.0, 0.0], [0.0, 11.81, 0.0], [0.0, 0.0, 32.81]], "sites_fractional": [["In", 0.9761, 0.9764, 0.4575], ["In", 0.2964, 0.2892, 0.4541], ["In", 0.0244, 0.5162, 0.451], ["In", 0.2602, 0.7668, 0.4412], ["In", 0.4823, 0.9866, 0.4539], ["In", 0.7022, 0.1979, 0.4516], ["In", 0.5215, 0.4955, 0.4542], ["In", 0.7464, 0.737, 0.447], ["P", 0.134, 0.3736, 0.4078], ["P", 0.3819, 0.1316, 0.4083], ["P", 0.1211, 0.888, 0.4036], ["P", 0.3877, 0.6207, 0.4081], ["P", 0.6313, 0.3672, 0.4062], ["P", 0.8637, 0.1115, 0.4095], ["P", 0.6239, 0.8746, 0.4085], ["P", 0.8893, 0.6252, 0.4032], ["In", 0.9975, 0.2469, 0.3643], ["In", 0.2553, 0.0108, 0.3611], ["In", 0.0039, 0.7573, 0.3592], ["In", 0.2546, 0.5005, 0.3605], ["In", 0.5031, 0.2512, 0.3601], ["In", 0.7458, 0.9976, 0.3603], ["In", 0.5033, 0.7519, 0.3608], ["In", 0.7508, 0.4994, 0.3623], ["P", 0.125, 0.125, 0.3149], ["P", 0.375, 0.375, 0.3149], ["P", 0.125, 0.625, 0.3149], ["P", 0.375, 0.875, 0.3149], ["P", 0.625, 0.125, 0.3149], ["P", 0.875, 0.375, 0.3149], ["P", 0.625, 0.625, 0.3149], ["P", 0.875, 0.875, 0.3149], ["In", 0.0, 0.0, 0.27], ["In", 0.25, 0.25, 0.27], ["In", 0.0, 0.5, 0.27], ["In", 0.25, 0.75, 0.27], ["In", 0.5, 0.0, 0.27], ["In", 0.75, 0.25, 0.27], ["In", 0.5, 0.5, 0.27], ["In", 0.75, 0.75, 0.27], ["P", 0.125, 0.375, 0.225], ["P", 0.375, 0.125, 0.225], ["P", 0.125, 0.875, 0.225], ["P", 0.375, 0.625, 0.225], ["P", 0.625, 0.375, 0.225], ["P", 0.875, 0.125, 0.225], ["P", 0.625, 0.875, 0.225], ["P", 0.875, 0.625, 0.225], ["In", 0.0, 0.25, 0.18], ["In", 0.25, 0.0, 0.18], ["In", 0.0, 0.75, 0.18], ["In", 0.25, 0.5, 0.18], ["In", 0.5, 0.25, 0.18], ["In", 0.75, 0.0, 0.18], ["In", 0.5, 0.75, 0.18], ["In", 0.75, 0.5, 0.18], ["P", 0.125, 0.125, 0.135], ["P", 0.375, 0.375, 0.135], ["P", 0.125, 0.625, 0.135], ["P", 0.375, 0.875, 0.135], ["P", 0.625, 0.125, 0.135], ["P", 0.875, 0.375, 0.135], ["P", 0.625, 0.625, 0.135], ["P", 0.875, 0.875, 0.135], ["In", 0.0037, 0.9955, 0.0892], ["In", 0.2579, 0.2436, 0.0898], ["In", 0.0024, 0.4976, 0.0904], ["In", 0.2585, 0.7462, 0.0889], ["In", 0.5088, 0.9989, 0.0894], ["In", 0.7471, 0.2448, 0.0895], ["In", 0.5002, 0.4986, 0.0874], ["In", 0.7562, 0.7437, 0.0905], ["P", 0.1441, 0.3892, 0.0456], ["P", 0.3832, 0.1193, 0.043], ["P", 0.124, 0.8651, 0.042], ["P", 0.387, 0.6317, 0.0385], ["P", 0.6196, 0.362, 0.0394], ["P", 0.8736, 0.1197, 0.0441], ["P", 0.6507, 0.886, 0.0474], ["P", 0.8728, 0.6179, 0.0439], ["In", 0.9958, 0.2661, 0.0139], ["In", 0.2818, 0.9641, 0.0029], ["In", 0.9951, 0.7409, 0.997], ["In", 0.2354, 0.5372, 0.997], ["In", 0.5135, 0.2241, 0.991], ["In", 0.7563, 0.0059, 0.9874], ["In", 0.5424, 0.7587, 0.0004], ["In", 0.738, 0.4991, 0.9992], ["O", 0.8278, 0.3814, 0.5718], ["O", 0.6084, 0.3366, 0.5861], ["Si", 0.8901, 0.0407, 0.5903], ["O", 0.4217, 0.8795, 0.9758], ["O", 0.4597, 0.3776, 0.9517], ["Si", 0.8801, 0.3874, 0.9312], ["Y", 0.4413, 0.7196, 0.6442], ["Si", 0.207, 0.7704, 0.8387], ["O", 0.6869, 0.1926, 0.7905], ["O", 0.0424, 0.1925, 0.9602], ["O", 0.9269, 0.9688, 0.8218], ["Y", 0.4771, 0.9296, 0.8041], ["Si", 0.6811, 0.9487, 0.8552], ["Si", 0.3187, 0.1731, 0.5426], ["Si", 0.463, 0.9846, 0.7076], ["O", 0.4334, 0.2387, 0.5481], ["O", 0.8963, 0.6746, 0.7929], ["Y", 0.0693, 0.5929, 0.7707], ["O", 0.6268, 0.1089, 0.9663], ["O", 0.7665, 0.2592, 0.5064], ["Si", 0.0255, 0.032, 0.7957], ["O", 0.5498, 0.98, 0.7469], ["Y", 0.4303, 0.6546, 0.8404], ["O", 0.5168, 0.8954, 0.6746], ["O", 0.0272, 0.7081, 0.7216], ["O", 0.701, 0.3349, 0.7247], ["Y", 0.9507, 0.0865, 0.7037], ["Si", 0.7919, 0.3417, 0.6876], ["O", 0.9374, 0.9932, 0.6369], ["O", 0.6133, 0.3101, 0.8496], ["Si", 0.2931, 0.1403, 0.9299], ["O", 0.8513, 0.6605, 0.8737], ["O", 0.3861, 0.8576, 0.5998], ["O", 0.4771, 0.1221, 0.6981], ["Y", 0.1749, 0.8479, 0.7283], ["O", 0.258, 0.2724, 0.9395], ["Y", 0.7584, 0.4605, 0.511], ["Y", 0.9869, 0.3684, 0.845], ["Y", 0.108, 0.6041, 0.9028], ["O", 0.1051, 0.7992, 0.8719], ["O", 0.6445, 0.6302, 0.9705], ["Y", 0.1223, 0.0329, 0.5411], ["O", 0.9861, 0.1323, 0.5787], ["Y", 0.7301, 0.7183, 0.9193], ["O", 0.5655, 0.5987, 0.8799], ["O", 0.8256, 0.4717, 0.8238], ["Y", 0.2795, 0.1422, 0.6851], ["Y", 0.5234, 0.9759, 0.9333], ["Si", 0.6165, 0.1779, 0.833], ["O", 0.2482, 0.6482, 0.8595], ["Y", 0.6605, 0.132, 0.7261], ["O", 0.0888, 0.4007, 0.6038], ["Si", 0.4543, 0.4778, 0.7646], ["O", 0.3826, 0.374, 0.8792], ["Y", 0.8314, 0.8578, 0.7736], ["O", 0.0778, 0.8226, 0.6619], ["O", 0.7684, 0.0929, 0.5862], ["O", 0.5046, 0.7429, 0.7845], ["O", 0.3712, 0.4226, 0.4845], ["O", 0.3753, 0.8579, 0.4797], ["O", 0.7758, 0.7413, 0.56], ["O", 0.1061, 0.8775, 0.5033], ["Si", 0.2032, 0.325, 0.6017], ["O", 0.1571, 0.7516, 0.7926], ["O", 0.6859, 0.5405, 0.5784], ["O", 0.2101, 0.2144, 0.572], ["O", 0.0526, 0.6014, 0.648], ["O", 0.7348, 0.3979, 0.6466], ["O", 0.2261, 0.2934, 0.6493], ["O", 0.8914, 0.3818, 0.9801], ["Y", 0.9346, 0.262, 0.5309], ["Si", 0.7181, 0.41, 0.5983], ["O", 0.0235, 0.5533, 0.8388], ["Y", 0.3947, 0.7658, 0.5421], ["O", 0.6842, 0.5921, 0.4693], ["O", 0.1203, 0.6665, 0.472], ["O", 0.9106, 0.78, 0.9433], ["Si", 0.074, 0.9471, 0.639], ["O", 0.428, 0.1355, 0.9375], ["Si", 0.96, 0.1472, 0.9268], ["O", 0.849, 0.8431, 0.4886], ["O", 0.5252, 0.0299, 0.5839], ["O", 0.116, 0.6416, 0.9689], ["O", 0.5473, 0.6804, 0.7011], ["O", 0.3006, 0.5837, 0.6553], ["O", 0.2336, 0.2347, 0.7726], ["Y", 0.361, 0.2855, 0.8196], ["O", 0.9809, 0.7207, 0.5364], ["O", 0.5534, 0.9084, 0.8685], ["O", 0.7742, 0.8759, 0.8792], ["O", 0.3237, 0.0353, 0.5545], ["O", 0.1337, 0.9452, 0.5972], ["O", 0.7044, 0.7476, 0.7447], ["O", 0.6631, 0.8662, 0.9534], ["Si", 0.6572, 0.6796, 0.5748], ["O", 0.3307, 0.967, 0.7225], ["O", 0.1341, 0.2602, 0.8501], ["O", 0.1206, 0.0267, 0.6764], ["O", 0.379, 0.5095, 0.8035], ["Si", 0.997, 0.7083, 0.6718], ["O", 0.2911, 0.4152, 0.5819], ["O", 0.677, 0.0876, 0.8647], ["O", 0.9998, 0.11, 0.4967], ["O", 0.7528, 0.4415, 0.9276], ["Y", 0.4598, 0.4265, 0.5522], ["O", 0.0814, 0.2429, 0.7141], ["Y", 0.6847, 0.3865, 0.7873], ["O", 0.3309, 0.8341, 0.834], ["O", 0.9805, 0.4544, 0.9077], ["O", 0.8792, 0.0382, 0.9374], ["Si", 0.5825, 0.6861, 0.7492], ["O", 0.0052, 0.165, 0.7807], ["O", 0.9427, 0.4249, 0.4951], ["Si", 0.1013, 0.2641, 0.7624], ["Si", 0.1453, 0.1286, 0.861], ["Si", 0.1033, 0.743, 0.515], ["Si", 0.4001, 0.9967, 0.5972], ["O", 0.9117, 0.9269, 0.5606], ["Si", 0.8873, 0.5965, 0.833], ["Y", 0.2077, 0.5791, 0.5975], ["O", 0.8647, 0.7388, 0.6653], ["O", 0.5806, 0.5482, 0.7667], ["Y", 0.0724, 0.413, 0.6732], ["O", 0.6203, 0.7201, 0.6209], ["O", 0.3901, 0.6231, 0.5844], ["Y", 0.5825, 0.431, 0.9014], ["O", 0.9055, 0.4128, 0.6971], ["O", 0.342, 0.0621, 0.6339], ["O", 0.8909, 0.2615, 0.9068], ["O", 0.2599, 0.167, 0.4992], ["O", 0.0546, 0.3832, 0.7816], ["O", 0.6808, 0.9276, 0.8067], ["Y", 0.6199, 0.1601, 0.554], ["O", 0.2248, 0.0437, 0.9524], ["O", 0.1727, 0.512, 0.7195], ["O", 0.8141, 0.2021, 0.6852], ["O", 0.4939, 0.3487, 0.7738], ["O", 0.7986, 0.985, 0.7238], ["O", 0.2891, 0.7107, 0.717], ["O", 0.2609, 0.4926, 0.9352], ["O", 0.4869, 0.1352, 0.8228], ["O", 0.2043, 0.7068, 0.5457], ["O", 0.5919, 0.0973, 0.486], ["Y", 0.695, 0.7981, 0.6774], ["Si", 0.8747, 0.8107, 0.5368], ["Y", 0.9518, 0.8974, 0.8923], ["O", 0.3938, 0.5054, 0.7221], ["Si", 0.2856, 0.5796, 0.7043], ["O", 0.1396, 0.0374, 0.8235], ["O", 0.2706, 0.1173, 0.8814], ["O", 0.5664, 0.7042, 0.5396], ["Si", 0.3376, 0.3791, 0.9263], ["O", 0.0349, 0.963, 0.7531], ["O", 0.5855, 0.4178, 0.5063], ["O", 0.0361, 0.0889, 0.8894]]}, "structure_after_r2scan": {"lattice_angstrom": [[11.81, 0.0, 0.0], [0.0, 11.81, 0.0], [0.0, 0.0, 32.81]], "sites_fractional": [["In", 0.9713, 0.9794, 0.4576], ["In", 0.2861, 0.2938, 0.454], ["In", 0.0186, 0.5214, 0.4514], ["In", 0.2553, 0.7712, 0.4412], ["In", 0.4802, 0.9892, 0.4543], ["In", 0.7001, 0.2038, 0.4516], ["In", 0.5139, 0.4988, 0.4543], ["In", 0.7414, 0.7429, 0.4459], ["P", 0.129, 0.3778, 0.4086], ["P", 0.3746, 0.1329, 0.4083], ["P", 0.115, 0.8914, 0.4041], ["P", 0.3805, 0.6233, 0.4076], ["P", 0.6237, 0.367, 0.4057], ["P", 0.8609, 0.1141, 0.4085], ["P", 0.6164, 0.8769, 0.4067], ["P", 0.8831, 0.6286, 0.4039], ["In", 0.9957, 0.2464, 0.3639], ["In", 0.2525, 0.0092, 0.3607], ["In", 0.004, 0.7539, 0.3592], ["In", 0.2516, 0.5009, 0.3612], ["In", 0.4995, 0.2479, 0.3597], ["In", 0.7454, 0.996, 0.3599], ["In", 0.4989, 0.7481, 0.3604], ["In", 0.7512, 0.4974, 0.3619], ["P", 0.125, 0.125, 0.3149], ["P", 0.375, 0.375, 0.3149], ["P", 0.125, 0.625, 0.3149], ["P", 0.375, 0.875, 0.3149], ["P", 0.625, 0.125, 0.3149], ["P", 0.875, 0.375, 0.3149], ["P", 0.625, 0.625, 0.3149], ["P", 0.875, 0.875, 0.3149], ["In", 0.0, 0.0, 0.27], ["In", 0.25, 0.25, 0.27], ["In", 0.0, 0.5, 0.27], ["In", 0.25, 0.75, 0.27], ["In", 0.5, 0.0, 0.27], ["In", 0.75, 0.25, 0.27], ["In", 0.5, 0.5, 0.27], ["In", 0.75, 0.75, 0.27], ["P", 0.125, 0.375, 0.225], ["P", 0.375, 0.125, 0.225], ["P", 0.125, 0.875, 0.225], ["P", 0.375, 0.625, 0.225], ["P", 0.625, 0.375, 0.225], ["P", 0.875, 0.125, 0.225], ["P", 0.625, 0.875, 0.225], ["P", 0.875, 0.625, 0.225], ["In", 0.0, 0.25, 0.18], ["In", 0.25, 0.0, 0.18], ["In", 0.0, 0.75, 0.18], ["In", 0.25, 0.5, 0.18], ["In", 0.5, 0.25, 0.18], ["In", 0.75, 0.0, 0.18], ["In", 0.5, 0.75, 0.18], ["In", 0.75, 0.5, 0.18], ["P", 0.125, 0.125, 0.135], ["P", 0.375, 0.375, 0.135], ["P", 0.125, 0.625, 0.135], ["P", 0.375, 0.875, 0.135], ["P", 0.625, 0.125, 0.135], ["P", 0.875, 0.375, 0.135], ["P", 0.625, 0.625, 0.135], ["P", 0.875, 0.875, 0.135], ["In", 0.0024, 0.9975, 0.0888], ["In", 0.254, 0.2482, 0.089], ["In", 0.0004, 0.5021, 0.0897], ["In", 0.2542, 0.7443, 0.0888], ["In", 0.5038, 0.9992, 0.0903], ["In", 0.747, 0.2492, 0.0889], ["In", 0.4982, 0.4974, 0.0872], ["In", 0.754, 0.7476, 0.0909], ["P", 0.1406, 0.3914, 0.0445], ["P", 0.3781, 0.1198, 0.0438], ["P", 0.1238, 0.865, 0.0419], ["P", 0.3833, 0.6306, 0.0394], ["P", 0.6154, 0.3622, 0.0407], ["P", 0.8728, 0.1208, 0.0441], ["P", 0.6453, 0.8865, 0.0486], ["P", 0.8702, 0.6207, 0.0428], ["In", 0.9927, 0.2733, 0.0123], ["In", 0.2859, 0.9579, 0.0031], ["In", 0.9997, 0.7371, 0.9965], ["In", 0.2334, 0.535, 0.9933], ["In", 0.5062, 0.2205, 0.9908], ["In", 0.7538, 0.0056, 0.9903], ["In", 0.5391, 0.755, 0.002], ["In", 0.7338, 0.4977, 0.9992], ["O", 0.8166, 0.3857, 0.5721], ["O", 0.596, 0.3445, 0.5852], ["Si", 0.8816, 0.0417, 0.5887], ["O", 0.4215, 0.8717, 0.9743], ["O", 0.4649, 0.3563, 0.9489], ["Si", 0.8698, 0.3894, 0.9299], ["Y", 0.4369, 0.7337, 0.6421], ["Si", 0.1861, 0.7797, 0.8396], ["O", 0.6718, 0.1872, 0.7868], ["O", 0.0342, 0.205, 0.9578], ["O", 0.9138, 0.9711, 0.8219], ["Y", 0.4641, 0.9216, 0.8061], ["Si", 0.6718, 0.9437, 0.8539], ["Si", 0.3095, 0.1803, 0.5417], ["Si", 0.4445, 0.9803, 0.7068], ["O", 0.425, 0.2467, 0.545], ["O", 0.88, 0.6784, 0.7929], ["Y", 0.0839, 0.5962, 0.7705], ["O", 0.6241, 0.1057, 0.9688], ["O", 0.7573, 0.2659, 0.5065], ["Si", 0.0096, 0.036, 0.7959], ["O", 0.5279, 0.9698, 0.7466], ["Y", 0.3985, 0.6423, 0.8392], ["O", 0.5031, 0.9037, 0.6716], ["O", 0.0141, 0.7067, 0.7233], ["O", 0.6731, 0.3332, 0.7223], ["Y", 0.9273, 0.0819, 0.6992], ["Si", 0.7705, 0.3391, 0.6872], ["O", 0.9236, 0.9902, 0.635], ["O", 0.6123, 0.3037, 0.8471], ["Si", 0.2831, 0.1281, 0.9305], ["O", 0.855, 0.6471, 0.8738], ["O", 0.3822, 0.8678, 0.5971], ["O", 0.455, 0.119, 0.7006], ["Y", 0.1552, 0.846, 0.7303], ["O", 0.2573, 0.2627, 0.9376], ["Y", 0.7525, 0.4707, 0.5112], ["Y", 0.9841, 0.364, 0.8417], ["Y", 0.0516, 0.631, 0.9002], ["O", 0.093, 0.8182, 0.8741], ["O", 0.6449, 0.6336, 0.9711], ["Y", 0.1139, 0.0363, 0.542], ["O", 0.98, 0.1334, 0.5784], ["Y", 0.7409, 0.7213, 0.9217], ["O", 0.5392, 0.5847, 0.8737], ["O", 0.8132, 0.4666, 0.821], ["Y", 0.2578, 0.1426, 0.6869], ["Y", 0.5282, 0.9723, 0.934], ["Si", 0.6046, 0.1728, 0.8303], ["O", 0.2123, 0.6496, 0.8562], ["Y", 0.6384, 0.1286, 0.7241], ["O", 0.0866, 0.4109, 0.6031], ["Si", 0.4337, 0.4722, 0.7614], ["O", 0.3811, 0.3631, 0.8769], ["Y", 0.8204, 0.8506, 0.7728], ["O", 0.0633, 0.8203, 0.663], ["O", 0.7607, 0.0957, 0.5835], ["O", 0.4859, 0.7396, 0.7865], ["O", 0.362, 0.4265, 0.4848], ["O", 0.3753, 0.8563, 0.4791], ["O", 0.7681, 0.7476, 0.5586], ["O", 0.1033, 0.8794, 0.503], ["Si", 0.1995, 0.3311, 0.6044], ["O", 0.1258, 0.7783, 0.7948], ["O", 0.6774, 0.5492, 0.5797], ["O", 0.2048, 0.2264, 0.5717], ["O", 0.0313, 0.6015, 0.6493], ["O", 0.7217, 0.4046, 0.6469], ["O", 0.2036, 0.2909, 0.6515], ["O", 0.8814, 0.3854, 0.9794], ["Y", 0.925, 0.2655, 0.5312], ["Si", 0.706, 0.4172, 0.5985], ["O", 0.0122, 0.5476, 0.8338], ["Y", 0.3838, 0.769, 0.5417], ["O", 0.6751, 0.5984, 0.4692], ["O", 0.1167, 0.6695, 0.4734], ["O", 0.9238, 0.7682, 0.9382], ["Si", 0.0608, 0.9424, 0.639], ["O", 0.4167, 0.1172, 0.9391], ["Si", 0.9492, 0.1549, 0.9259], ["O", 0.8425, 0.8498, 0.4871], ["O", 0.5154, 0.0494, 0.587], ["O", 0.1094, 0.6318, 0.9648], ["O", 0.5197, 0.6954, 0.7028], ["O", 0.2825, 0.6263, 0.6608], ["O", 0.2201, 0.2284, 0.7654], ["Y", 0.3437, 0.2808, 0.8171], ["O", 0.971, 0.7227, 0.5346], ["O", 0.545, 0.9059, 0.8697], ["O", 0.7664, 0.8744, 0.8785], ["O", 0.3149, 0.0451, 0.555], ["O", 0.1201, 0.9355, 0.5966], ["O", 0.6873, 0.7401, 0.7459], ["O", 0.6731, 0.8691, 0.9553], ["Si", 0.6519, 0.6892, 0.5762], ["O", 0.3121, 0.9517, 0.7191], ["O", 0.1431, 0.2608, 0.8471], ["O", 0.1039, 0.0255, 0.6755], ["O", 0.3481, 0.5005, 0.7987], ["Si", 0.9796, 0.7076, 0.6746], ["O", 0.2956, 0.4214, 0.5916], ["O", 0.6715, 0.0831, 0.8605], ["O", 0.9945, 0.1117, 0.4976], ["O", 0.7449, 0.4481, 0.926], ["Y", 0.4498, 0.4347, 0.5521], ["O", 0.0523, 0.2341, 0.713], ["Y", 0.6681, 0.3843, 0.7847], ["O", 0.314, 0.8324, 0.8355], ["O", 0.9709, 0.4525, 0.9055], ["O", 0.8768, 0.0431, 0.9377], ["Si", 0.5613, 0.6858, 0.7495], ["O", 0.9914, 0.1733, 0.7862], ["O", 0.9359, 0.4306, 0.4955], ["Si", 0.0863, 0.2602, 0.7602], ["Si", 0.1405, 0.1292, 0.8595], ["Si", 0.0962, 0.7454, 0.5151], ["Si", 0.391, 0.0071, 0.5979], ["O", 0.902, 0.9305, 0.5586], ["Si", 0.8763, 0.59, 0.8297], ["Y", 0.1994, 0.5858, 0.601], ["O", 0.85, 0.7449, 0.6699], ["O", 0.5565, 0.5461, 0.7639], ["Y", 0.044, 0.4123, 0.6714], ["O", 0.6198, 0.7335, 0.6217], ["O", 0.3804, 0.6284, 0.5861], ["Y", 0.5743, 0.4252, 0.897], ["O", 0.8829, 0.4047, 0.7], ["O", 0.3238, 0.0627, 0.635], ["O", 0.874, 0.2619, 0.9064], ["O", 0.2446, 0.1732, 0.4986], ["O", 0.0523, 0.3832, 0.7791], ["O", 0.6711, 0.9149, 0.8063], ["Y", 0.6099, 0.17, 0.5525], ["O", 0.2097, 0.038, 0.955], ["O", 0.1559, 0.4981, 0.7145], ["O", 0.7915, 0.2005, 0.6826], ["O", 0.4764, 0.3458, 0.7727], ["O", 0.7736, 0.9747, 0.7184], ["O", 0.2479, 0.681, 0.7379], ["O", 0.2808, 0.4843, 0.936], ["O", 0.4736, 0.1319, 0.8228], ["O", 0.1938, 0.7065, 0.5469], ["O", 0.5882, 0.0998, 0.4858], ["Y", 0.6835, 0.8133, 0.6815], ["Si", 0.8669, 0.8147, 0.535], ["Y", 0.9425, 0.9154, 0.8901], ["O", 0.377, 0.4967, 0.7178], ["Si", 0.2671, 0.5768, 0.7066], ["O", 0.129, 0.0385, 0.8219], ["O", 0.2595, 0.1026, 0.8814], ["O", 0.5565, 0.7131, 0.5427], ["Si", 0.3407, 0.3667, 0.9246], ["O", 0.0128, 0.9719, 0.752], ["O", 0.5794, 0.4263, 0.5067], ["O", 0.0251, 0.1026, 0.8867]]}, "definitions": "The barrier for holes is the channel's valence edge less the insulator's, and that for electrons is the insulator's conduction edge less the channel's. By our own rule, the glass's valence edge passes over one filled level for every 20 anions, which in oxides usually puts it 0.2 to 0.7 eV under the highest, and with nitrogen can put it further. Its conduction edge passes over up to as many empty levels that are spread over fewer than ten atoms.", "run_times": ["r²SCAN and HSE06 on the channel's crystal in our DFT code (8 atoms): 28 s on 16 vCPUs (AMD EPYC).", "melt, quench and vibrations of the glass with PET-MAD, 6 runs (110 atoms): 1,613 to 2,934 s each on 4 vCPUs (AMD EPYC).", "r²SCAN relaxation of the glass in our DFT code, 6 runs (110 atoms): 93 to 789 s each on 16 vCPUs (AMD EPYC, Intel Xeon).", "levels of the glass in our DFT code, once with HSE06 and twice with dielectric-dependent PBE0, 6 runs (110 atoms): 239 to 396 s each on 16 vCPUs (AMD EPYC, Intel Xeon).", "melt and quench of the insulator on the channel with PET-MAD, 4 runs (243 atoms): 764 to 1,536 s each on 16 vCPUs (AMD EPYC, Intel Xeon).", "r²SCAN dynamics of the stack in our DFT code, 156 runs (243 atoms): 695 to 3,240 s each on 16 vCPUs (AMD EPYC, Intel Xeon).", "r²SCAN relaxation of the stack in our DFT code, 8 runs (243 atoms): 245 to 549 s each on 16 vCPUs (AMD EPYC, Intel Xeon)."]}